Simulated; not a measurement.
{"property": "how strain changes a point defect's energies", "host": "B2 NiAl", "formula": "NiAl", "defect": "vanadium on a site of Ni", "symbol": "V_Ni", "method": "Plane-wave PAW DFT, in a supercell of 128 sites with 6×6×6 k-points, Methfessel–Paxton smearing of 0.2 eV and the defect's own symmetry, at 0 K and without vibrations, dispersion or spin–orbit coupling. It started on that site and was rattled and relaxed, and no other site was searched. PBEsol relaxed the atoms to 0.005 eV/Å without strain, and to 0.01 at each strain of the series. r²SCAN and RPBE each moved the atoms again, without strain. Each method has its own lattice and elastic constants, and its cutoff's middle is 390 eV in PBEsol, 570 eV in r²SCAN and 390 eV in RPBE. Each relaxed cell was searched for lower electronic states of that symmetry. A strained one starts from the unstrained structure and magnetic order, so another form may come lower under strain. Dipoles come from the stress less the perfect supercell's, averaged over the defect's own symmetry.", "known_error": "On about 4×4×4 k-points the main method (PBEsol, or RPBE in Fe, Co and Ni) missed 63 measured volumes of solutes and vacancies in elemental metals by just over 25% of their mean size on average, with every clear sign right, which narrowly fails a mark that was set beforehand. It was worst in iron and for both vacancies that were checked, whose contractions came out about twice the measured ones. No compound was checked. The series' departures from straight lines depend on the k-mesh, and are unsure.", "definitions": "Strain and stress are positive in tension. The conventional cell's a lies along x and its b in the plane of x and y, and tensors are listed as xx, yy, zz, yz, xz and xy. The elastic dipole is minus the formation energy's slope in the strain, with the atoms' chemical potentials fixed. The relaxation volume is that energy's slope in the pressure, where 1 Å³ is 6.24 meV/GPa. It's the crystal's change of volume at a fixed number of sites. An atom's listed neighbours are only its nearest, and may leave out bonds that are over about a tenth longer. Under biaxial strain the crystal is a film on the named plane with a free face, and under uniaxial stress a bar along the named direction with free sides, both by linear elasticity.", "notes": [], "host_crystal": {"space_group": "Pm-3m", "a_b_c_Å": {"PBEsol": [2.862, 2.862, 2.862], "r²SCAN": [2.864, 2.864, 2.864], "RPBE": [2.916, 2.916, 2.916]}, "volume_per_atom_Å3": {"PBEsol": 11.72, "r²SCAN": 11.74, "RPBE": 12.4}, "bulk_modulus_GPa": {"PBEsol": 173, "r²SCAN": 176, "RPBE": 149}, "elastic_constants_in_PBEsol_GPa": {"C11": 225, "C12": 147, "C44": 128}}, "structure_in_PBEsol": {"point_group_within_0.04_Å": "m-3m", "in_words": "One V has 8 Al at 2.56 Å and 6 Ni at 2.83 Å, and lies on a site of Ni, which in the perfect crystal has 8 neighbours at a mean 2.48 Å. The largest moments, in μB, are 1.60 on V.", "nearest_atoms_Å": ["V 0.00 0.00 0.00", "Al 1.48 1.48 1.48", "Al -1.48 1.48 1.48", "Al 1.48 1.48 -1.48", "Al -1.48 1.48 -1.48", "Al -1.48 -1.48 1.48", "Al 1.48 -1.48 1.48", "Al -1.48 -1.48 -1.48", "Al 1.48 -1.48 -1.48", "Ni 0.00 0.00 2.83", "Ni 2.83 0.00 0.00", "Ni -2.83 0.00 0.00", "Ni 0.00 0.00 -2.83", "Ni 0.00 2.83 0.00", "Ni 0.00 -2.83 0.00"]}, "change_in_the_cell's_moment_μB": {"PBEsol": 2.3, "r²SCAN": 2.9, "RPBE": 2.6}, "guest's_moment_μB": {"PBEsol": 1.6, "r²SCAN": 2.0, "RPBE": 1.9}, "Bader_charges_and_volumes_in_PBEsol": "V -0.09 e and 13.6 Å³; the perfect host's Al +1.74 e and 6.2 Å³; the perfect host's Ni -1.74 e and 17.2 Å³", "elastic_dipole_eV": {"PBEsol": [6.4, 6.4, 6.4, 0.0, 0.0, 0.0], "r²SCAN": [7.3, 7.3, 7.3, 0.0, 0.0, 0.0], "RPBE": [6.1, 6.1, 6.1, 0.0, 0.0, 0.0]}, "relaxation_volume_Å3": {"PBEsol": 5.9, "r²SCAN": 6.6, "RPBE": 6.5}, "slopes_of_the_formation_energy": {"meV_per_%_of_biaxial_strain": {"(0 0 1)": {"PBEsol": -45, "r²SCAN": -53, "RPBE": -42}}, "meV_per_%_of_strain_under_uniaxial_stress": {"[1 0 0]": {"PBEsol": -13, "r²SCAN": -16, "RPBE": -13}}}, "agreement_of_the_methods": "Each of the defect's volumes and slopes has 3 methods. Of the 3 that aren't close to zero, they agree on every sign, and their range is a median 21% of the largest size.", "series_in_PBEsol": {"hydrostatic_pressure": {"volume_change_%": [-1.5, 0.0, 1.5], "pressure_GPa": [2.68, 0.0, -2.5], "defect": {"change_in_formation_energy_meV": [98, 0, -95], "mean_distance_from_V_to_its_8_nearest_Al_Å": [2.541, 2.555, 2.569]}}, "biaxial_strain_on_(0 0 1)": {"strain_%": [-2.0, -1.0, 0.0, 1.0, 2.0], "stress_GPa": [-3.42, -1.75, 0.0, 1.86, 3.87], "volume_change_per_unit_strain": 0.69, "defect": {"change_in_formation_energy_meV": [52, 36, 0, -55, -131], "mean_distance_from_V_to_its_8_nearest_Al_Å": [2.542, 2.548, 2.555, 2.562, 2.569]}}, "uniaxial_stress_along_[1 0 0]": {"strain_%": [-1.0, 0.0, 1.0], "stress_GPa": [-1.16, 0.0, 1.02], "volume_change_per_unit_strain": 0.21, "defect": {"change_in_formation_energy_meV": [9, 0, -17], "mean_distance_from_V_to_its_8_nearest_Al_Å": [2.553, 2.555, 2.557]}}}, "run_times": ["PBEsol relaxation, in the DFT code (128 atoms): 137 s on 32 vCPUs (Intel Xeon).", "PBEsol relaxation and search for lower states of the perfect supercell, in the DFT code (128 atoms): 56 s on 32 vCPUs (AMD EPYC).", "PBEsol relaxation and search for lower states, in the DFT code (128 atoms): 292 s on 32 vCPUs (Intel Xeon).", "PBEsol relaxations and searches for lower states under strain of the perfect supercell, in the DFT code, 3 runs (128 atoms): 116 to 393 s each on 32 vCPUs (AMD EPYC).", "PBEsol relaxations and searches for lower states under strain, in the DFT code, 3 runs (128 atoms): 223 to 3,713 s each on 32 vCPUs (AMD EPYC, Intel Xeon).", "r²SCAN relaxation and search for lower states of the perfect supercell, in the DFT code (128 atoms): 123 s on 32 vCPUs (AMD EPYC).", "r²SCAN relaxation and search for lower states, in the DFT code (128 atoms): 336 s on 32 vCPUs (Intel Xeon).", "RPBE relaxation and search for lower states of the perfect supercell, in the DFT code (128 atoms): 76 s on 32 vCPUs (AMD EPYC).", "RPBE relaxation and search for lower states, in the DFT code (128 atoms): 206 s on 32 vCPUs (Intel Xeon)."]}